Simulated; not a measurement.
{"formula": "RbAu3S2", "space_group": "P-3m1", "property": "refractive index and optical absorption", "method": {"name": "r²SCAN with spin–orbit coupling, by independent particles, with the shift that would give HSE06's gap without the coupling, and without excitons, local fields or phonons", "program": "dft", "known_error": "In our tests it missed 15 measured gaps of compounds of Tl, Pb or Bi by 0.4 eV on average, mostly too low, and eight refractive indices were 4% too high."}, "notes": ["Each transition is smeared by 0.1 eV, which limits how well an onset is placed.", "The onsets share the error of HSE06's gap. In our tests on 150 semiconductors to which it gave 1 to 4 eV, HSE06 missed the measured gap by 0.3 eV on average, and was up to about 1 eV too narrow in ionic ones.", "The remaining notes are on the crystal's structure and ground state.", "The gap in r²SCAN+rVV10 is typically 20 to 30% too narrow, by our tests.", "With spin–orbit coupling a gap in r²SCAN+rVV10 is usually too narrow, so it needn't be nearer the real one than the gap without."], "structure": {"cell": {"a": 6.069, "c": 4.962}, "sites": [["Rb", "1a", 0, 0, 0], ["Au", "3f", 0.5, 0, 0.5], ["S", "2d", "1/3", "2/3", 0.1882]], "relaxed_in": "r²SCAN+rVV10", "starting_structure": "a calculated one, made by putting other elements into a structure from the Materials Project or the Crystallography Open Database and relaxing it with the learned potential PET-OMat"}, "values": {"refractive_index_at_long_wavelengths": 2.54, "electronic_permittivity": 6.47, "refractive_index_at_589_nm": 2.85, "refractive_index_at_589_nm_by_polarisation": {"across c": 3.0, "along c": 2.51}, "birefringence_at_long_wavelengths": 0.287, "birefringence_at_589_nm": 0.49, "abbe_number": null, "onset_of_direct_absorption_at_1_per_μm_eV": 2.44, "onset_above_band_gap_eV": 0.28, "onset_of_direct_absorption_at_10_per_μm_eV": 2.75, "direct_absorption_at_589_nm_per_μm": 0, "efficiency_of_an_ideal_solar_cell_0.5_μm_thick_by_direct_absorption_percent": 11.9}, "ground_state": {"method": "r²SCAN+rVV10", "program": "dft", "energy_above_hull_meV_per_atom": 0, "magnetic_order": "none"}, "notes_on_the_results": {"notes": ["Every transition is moved up by 0.48 eV, which without the coupling would make the least direct gap 2.72 eV, as in HSE06. The coupling narrows r²SCAN's least direct gap by 0.32 eV, to 1.92 eV, which the shift makes 2.40 eV. It narrows r²SCAN's band gap by 0.19 eV, and the same change turns the 2.35 eV in HSE06 into 2.16 eV.", "Some polarisation reaches 1 per μm at 2.42 eV, and at 2.54 eV all of them do, a spread of 0.12 eV. By axis, it is first reached at 2.42 eV across c and 2.54 eV along c.", "Up to 9 eV, the mean ε₂, smoothed by 0.1 eV, has peaks of 9.3 at 3.4 eV and 7.6 at 5.7 eV.", "The mean index rises by 0.4442 from 656 to 486 nm, for an Abbe number of 4.2, which doesn't count, since the crystal absorbs at or near those wavelengths.", "Sunlight (AM1.5G) offers 11.4 mA/cm² above the band gap of 2.16 eV, of which a film 500 nm thick on a mirror, with no reflection at its front, absorbs 7.0 by direct transitions. With only the radiative loss of a perfect absorber with that gap, a film's efficiency would be 11.9%.", "Without the coupling, by the same functional and shift, absorption would reach 1 per μm at 2.72 eV, which is 0.37 eV above its band gap of 2.35 eV; the index at 589 nm would be 2.76; a film's efficiency would be 6.9%."]}, "run_times": {"this_property": ["r²SCAN single point, 2 runs (6 atoms): 5 s (80 k-points) and 6 s (252 k-points) on 4 vCPUs.", "r²SCAN single point with band energies, 4 runs (6 atoms, 80 k-points): from 4 s (bands at 4 k-points) to 10 s (bands at 69 k-points) on 4 vCPUs (Intel Xeon), summing to 25 s.", "HSE06 single point with band energies (6 atoms, 80 k-points, bands at 6 k-points): 11 s on 16 vCPUs (AMD EPYC).", "r²SCAN+SOC single point with band energies (6 atoms, 80 k-points, with a search for the band edges over many further k-points): 4 s on 16 vCPUs (AMD EPYC).", "r²SCAN+SOC single point with independent-particle optics (6 atoms, 5×5×5 k-mesh, 25×25×25 k-mesh for the optics, 138 bands): 7.7 min on 16 vCPUs (AMD EPYC).", "r²SCAN single point with independent-particle optics (6 atoms, 5×5×5 k-mesh, 25×25×25 k-mesh for the optics, 69 bands): 50 s on 16 vCPUs (AMD EPYC).", "r²SCAN single point with independent-particle optics (6 atoms, 150 k-points, 69 bands, k·p interpolation between the k-points): 16 s on 4 vCPUs (AMD EPYC).", "Together these used 2.4 vCPU-hours."]}}